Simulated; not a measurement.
{"step": "SiH3CH3* → SiH2CH3* + H*", "covered_by": "F*, 24 in the cell, or 17.7 a nm²", "face": "Mo₃Si(110)", "about": "Part of a network of reactions for the thermal atomic layer deposition of Mo3Si on itself. The slab was cut from the crystal at rev-vdW-DF2's lattice (a = 4.891 Å), and is 6.7 Å thick, with its lowest 44% of atoms held and Si outermost. In rev-vdW-DF2 it had the lowest surface energy of 15 endings of 5 low-index faces that aren't polar, each in its smallest cell, at chemical potentials midway between those of the film's equilibria with its two neighbouring solids. In rev-vdW-DF2's tests of this slab with Cl, CO and an adatom, a finer k-mesh than the energies' moved an energy of adsorption by up to 0.008 eV (0.5%), a wider cell (where the site was the same) by 0.005 eV (0.3%), and more held layers by 0.05 eV (3.1%), where the percentages are of those energies' mean size.", "method": "Plane-wave PAW DFT in our DFT code. rev-vdW-DF2 made the structures and vibrations, from starts that learned potentials proposed, and r²SCAN+rVV10, optB88-vdW and RPBE are single points on those structures. optB88-vdW is close kin to rev-vdW-DF2, so their agreement shows little. RPBE has no dispersion, so it binds large fragments too weakly, to the slab and to each other. A star marks what is adsorbed. Energies are electronic, with no zero-point energy unless they say so. PET-MAD ran with D3 dispersion. The slab is Mo48Si24, with its lowest 32 atoms held, in a cell of 1.35 nm² by 25 Å, with a dipole correction. Its k-mesh is 2×2 shifted for structures and 3×3 shifted for energies, which are extrapolated from a Gaussian smearing of 0.2 eV. Each energy had a search for lower electronic states. rev-vdW-DF2's also tested for a magnet, and the other methods have spin only where it found one. In a bond or a structure the slab's atoms are marked (s) and the layer's (l), and z is from the slab's highest atom under the layer alone. Atoms count as bonded within 1.22 times the sum of their covalent radii plus 0.1 Å, and hollows of different stacking aren't told apart. Wavenumbers are with the slab held still, so by the reduced mass the stretch of a bond to one of its atoms is too low, by up to about half where that atom is much the lighter. The layer is held still too, so the stretch of a heavy atom's bond to one of its light atoms can be several times too low. The layer's copies are spectators, and whatever the equation names is added to them. Every structure has that same count, which stay whole on the slab but are arranged anew, and its energy is taken against the layer alone, as its own search arranged it, which needn't be the lowest way. What is added can squeeze the spectators into the rest of a small cell, which can cost more than on a wide face at this coverage. Only a metal atom that is added, bare or in a complex, may bond to spectators, and not if one of its ligands is their like. Any other bond to one counts as another species, and so as another step. Whether such a layer would form, or last at a process's temperature, isn't tested here. Each reactant and product is at its lowest found, in a cell of its own with the whole layer. But SiH3CH3* was sought by landing the free molecule, so a lower form may lie behind a barrier. A path may pass through such a form, and the values still count from the given one.", "the_layer_alone_in_rev-vdW-DF2": {"copies_by_their_bonds": {"F to 1 Mo and 1 Si": 16, "F to 1 Si": 8}, "it_rebuilds_the_face": "It moves atoms of the slab by up to about 0.9 Å."}, "search": "The learned potential PET-MAD began 18 scans and 40 guesses with the bonds half made, tried tops in 112 further arrangements of the spectators, and refined the lowest. DFT tried 3 of its lowest paths, and a lower one may exist. Moves between sites, of the spectators too, are taken to be faster than the step.", "known_errors": ["Against 15 barriers of small molecules on Ru, Rh, Ir and NiAl, derived from measurements (three are those of functionals that match molecular beams, one of them RPBE), the mean absolute error was 0.41 eV (46% of the mean size) in rev-vdW-DF2, 0.50 (55%) in r²SCAN+rVV10, 0.35 (39%) in optB88-vdW and 0.16 (18%) in RPBE. On average rev-vdW-DF2 put the 7 from the gas 0.56 eV (77%) too low, the 5 splittings on the surface 0.29 eV (31%) too low and the 3 recombinations 0.28 eV (22%) too high. In rev-vdW-DF2, 29 differences between them of over 0.2 eV (0.87 on average) were 58% off, and 86% had the right sign. So rev-vdW-DF2 missed our pass mark (0.2 eV and 25%, with differences under 50% off and 85% right in sign). RPBE met it. Trends between faces are barely tested. No measured case had a halogen, a precursor or a large ligand, or was on Mo or a silicide.", "That check is of clean faces. Among spectators only two values were checked, water's binding among O on Ru and CO's barrier to burning among O on Rh (with 0.44 of a layer, against the measured 0.5), and the mean absolute error was 0.18 eV (20% of the mean size) in rev-vdW-DF2, 0.33 (37%) in r²SCAN+rVV10, 0.18 (21%) in optB88-vdW and 0.27 (30%) in RPBE. These are too few for a pass.", "A lower arrangement may exist. A fragment that is no step's reactant has seldom had such a start.", "Of 161 random states and tops on covered faces, a search twice as long from another seed found one lower by over 0.1 eV for 29 (18%), by 1.12 eV at most, and only a higher one for 25. It found one for 1 of the 2 that had none.", "In 14 random cases with no spin in the narrower cells, VASP's r²SCAN+rVV10 gave the saddles' heights over their two ends within 0.008 eV of this program's on average (1.0% of their mean size), and 0.04 eV at worst."], "outcome": "The top is a saddle that was converged on DFT's forces, with a negative curvature along its mode. DFT relaxations from its two sides gave the structures before and after it. Those could stop at 0.05 eV/Å, so either may be a shelf and no true minimum.", "top_above_the_reactants_eV": {"covered": {"rev-vdW-DF2": 2.74, "r²SCAN+rVV10": 2.98, "optB88-vdW": 2.63, "RPBE": 3.15, "range": "0.52 eV, 18% of their mean size (0.35 eV without RPBE)"}, "clean": {"rev-vdW-DF2": 0.31, "r²SCAN+rVV10": 0.26, "optB88-vdW": 0.38, "RPBE": 0.31}}, "top_above_the_free_molecule_eV": {"covered": {"rev-vdW-DF2": 2.5, "r²SCAN+rVV10": 2.73, "optB88-vdW": 2.26, "RPBE": 3.27, "range": "1.01 eV, 38% of their mean size (0.47 eV without RPBE)", "signs": "agree"}, "clean": {"rev-vdW-DF2": -1.12, "r²SCAN+rVV10": -1.28, "optB88-vdW": -0.92, "RPBE": -0.44}}, "top_above_the_products_eV": {"covered": {"rev-vdW-DF2": 1.19, "r²SCAN+rVV10": 1.41, "optB88-vdW": 1.18, "RPBE": 1.25, "range": "0.23 eV, 18% of their mean size (0.23 eV without RPBE)"}, "clean": {"rev-vdW-DF2": 0.29, "r²SCAN+rVV10": 0.31, "optB88-vdW": 0.24, "RPBE": 0.22}}, "reaction_energy_eV": {"covered": {"rev-vdW-DF2": 1.55, "r²SCAN+rVV10": 1.57, "optB88-vdW": 1.45, "RPBE": 1.91, "range": "0.46 eV, 28% of their mean size (0.12 eV without RPBE)", "signs": "agree"}, "clean": {"rev-vdW-DF2": 0.02, "r²SCAN+rVV10": -0.05, "optB88-vdW": 0.14, "RPBE": 0.09}}, "rise_of_the_top_from_the_clean_face_eV": {"rev-vdW-DF2": 3.61, "r²SCAN+rVV10": 4.02, "optB88-vdW": 3.18, "RPBE": 3.71, "range": "0.84 eV, 23% of their mean size (0.84 eV without RPBE)", "signs": "agree"}, "rates": {"about": "By transition-state theory, at kT/h over the highest in free energy of the top and the two sides, with no tunnelling, diffusion or count of equivalent paths. Where two fragments meet, a constant is per site, and is to be multiplied by both coverages. The adsorbate's atoms vibrate harmonically on a rigid slab, with imaginary modes and those under 50 cm⁻¹ raised to that, which understates the entropy of what is loosely bound. They leave out the layer's own vibrations and the entropy of its arrangements.", "°C": [200, 300, 400], "forward": {"rev-vdW-DF2_zero_point_change_to_the_top_eV": -0.03, "rev-vdW-DF2_prefactor_over_the_top_at_300_°C_per_s": "1.3e+11", "log10_rate_constant_per_s": {"rev-vdW-DF2": [-17.8, -12.8, -9.2], "r²SCAN+rVV10": [-20.4, -14.9, -11.0], "optB88-vdW": [-16.6, -11.8, -8.4], "RPBE": [-22.2, -16.4, -12.3], "range": [5.6, 4.6, 3.9], "range_without_RPBE": [3.8, 3.1, 2.6]}}, "backward": {"rev-vdW-DF2_zero_point_change_to_the_top_eV": -0.04, "rev-vdW-DF2_prefactor_over_the_top_at_300_°C_per_s": "6.5e+12", "log10_rate_constant_per_s": {"rev-vdW-DF2": [0.5, 2.7, 4.3], "r²SCAN+rVV10": [-1.9, 0.8, 2.6], "optB88-vdW": [0.7, 2.8, 4.4], "RPBE": [-0.1, 2.2, 3.9], "range": [2.6, 2.0, 1.8], "range_without_RPBE": [2.6, 2.0, 1.8]}}, "from_the_gas": {"about": "Of an ideal gas that is trapped at every collision, and then either leaves or takes this step, on 15 sites a nm². It assumes a free way to where the path begins, which may be a ready hole in the layer, so the real chance may be orders of magnitude lower.", "collisions_per_site_and_s_at_10_Pa": [12000.0, 11000.0, 10000.0], "log10_chance_per_collision_if_the_way_in_is_free": {"rev-vdW-DF2": [-30.4, -25.6, -22.2], "r²SCAN+rVV10": [-32.9, -27.7, -24.0], "optB88-vdW": [-27.9, -23.5, -20.4], "RPBE": [-38.6, -32.4, -28.0], "range": [10.7, 8.9, 7.6], "range_without_RPBE": [5.0, 4.2, 3.6]}}}, "in_rev-vdW-DF2": {"apart": {"SiH3CH3*": "it lies clear of the slab", "SiH2CH3*": "Si to 1 Si", "H*": "H to 3 Mo"}, "along_the_path": {"before": {"eV_against_the_top_on_the_structures_mesh": -1.67, "parting_Si5–H8_Å": 1.6, "bonded": "H to 1 Mo"}, "top": {"eV_against_the_top_on_the_structures_mesh": 0.0, "parting_Si5–H8_Å": 2.36, "bonded": "Si to 1 Si; H to 1 Mo and 1 Si"}, "after": {"eV_against_the_top_on_the_structures_mesh": -0.6, "parting_Si5–H8_Å": 3.39, "bonded": "Si to 1 Si; H to 2 Mo and 1 Si"}}, "at_the_top": {"bonds_to_the_slab_Å": {"Si5–Si(s)": [2.83], "H8–Si(s)": [1.63], "H8–Mo(s)": [1.82]}, "own_bonds_Å": {"C1–H2": 1.1, "C1–H3": 1.09, "C1–H4": 1.1, "C1–Si5": 1.86, "Si5–H6": 1.49, "Si5–H7": 1.49}, "bader_charge_e": -0.09, "bader_charges_e": {"C1": -0.75, "H2": 0.04, "H3": 0.07, "H4": 0.07, "Si5": 2.26, "H6": -0.61, "H7": -0.62, "H8": -0.54}, "work_function_eV": {"the_layer_alone": 6.38, "with_it": 5.61}, "wavenumbers_cm-1": "349i 77 91 116 145 161 199 426 577 618 687 800 874 924 1231 1296 1378 1404 1478 2180 2214 2929 3030 3077", "to_the_nearest_spectators_Å": ["H8–F(l) 2.35", "H8–F(l) 2.39", "H4–F(l) 2.60"], "structure_Å": "C1 0.00 0.00 3.24; H2 -0.25 -0.17 4.30; H3 0.06 1.08 3.06; H4 0.97 -0.46 3.03; Si5 -1.37 -0.80 2.27; H6 -1.45 -2.27 2.45; H7 -2.69 -0.12 2.38; H8 -1.44 0.50 0.30; Si(s) -0.21 -0.41 -0.28; Mo(s) -2.43 0.64 -1.22; F(l) -0.98 2.51 1.42; F(l) -3.63 1.46 0.41; F(l) 3.04 -0.32 1.47"}}, "notes": ["SiH3CH3* is bound differently on the clean face (Si to 2 Mo and 2 Si; H to 1 Mo (×2)), so the two faces' values are of unlike states.", "The two faces' tops are bound in unlike ways, so their difference includes a change of path.", "In RPBE the reactant lies above the free molecule at this structure, so barriers and rates from that state mean little there."], "doubts": ["Some of these results are doubtful; see the notes after them."], "notes_on_the_results": {"doubts": ["SiH3CH3*, with the layer, moves an atom of the slab by about 0.94 Å, so it doesn't simply lie on the face as that was cut.", "SiH2CH3*, with the layer, moves an atom of the slab by about 1.59 Å, so it doesn't simply lie on the face as that was cut.", "In rev-vdW-DF2 1 of 4 starts of SiH2CH3* didn't stay as they were. The lowest of those bonded to a spectator, or changed or pushed off one, 1.73 eV below the given state, which may be short-lived.", "H*, with the layer, moves an atom of the slab by about 1.16 Å, so it doesn't simply lie on the face as that was cut.", "The top, with the layer, moves an atom of the slab by about 1.7 Å, so it doesn't simply lie on the face as that was cut."]}, "run_times": ["a search for a fragment's layers with the learned potential PET-MAD (104 atoms): 5,550 s on 16 vCPUs (AMD EPYC).", "anneals by molecular dynamics, and relaxations with a learned potential, and not DFT (96 atoms): 98 s on one shared H100.", "relaxations with a learned potential, and not DFT (96 atoms): 2 s on one shared H100.", "rev-vdW-DF2 relaxation of a slab in our DFT code, 5 runs (96 atoms): 118 to 209 s each on 16 vCPUs (AMD EPYC, Intel Xeon).", "rev-vdW-DF2 single point on a slab in our DFT code, with a search for lower electronic states, 4 runs (96 to 104 atoms): 72 to 806 s each on 16 vCPUs (AMD EPYC, Intel Xeon).", "a search for a fragment's poses with the learned potential PET-MAD (80 atoms): 609 s on 16 vCPUs (AMD EPYC).", "a search for a step's saddles with the learned potential PET-MAD, 2 runs (80 to 104 atoms): 1,213 to 2,662 s each on 16 vCPUs (AMD EPYC).", "a search for a fragment's poses among spectators with the learned potential PET-MAD (104 atoms): 1,236 s on 16 vCPUs (AMD EPYC).", "rev-vdW-DF2 search for a saddle and its ends in our DFT code, with the learned potential PET-MAD choosing the steps (104 atoms): 2,783 s on 16 vCPUs (Intel Xeon).", "r²SCAN+rVV10 single point on a slab in our DFT code, with a search for lower electronic states, 2 runs (96 to 104 atoms): 349 s each on 16 vCPUs (Intel Xeon).", "optB88-vdW single point on a slab in our DFT code, with a search for lower electronic states, 2 runs (96 to 104 atoms): 74 to 77 s each on 16 vCPUs (AMD EPYC, Intel Xeon).", "RPBE single point on a slab in our DFT code, with a search for lower electronic states, 2 runs (96 to 104 atoms): 52 to 237 s each on 16 vCPUs (AMD EPYC, Intel Xeon).", "rev-vdW-DF2 force constants of an adsorbate by finite differences in our DFT code, 2 runs (104 atoms): 521 to 665 s each on 16 vCPUs (Intel Xeon)."]}